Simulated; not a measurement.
{"formula": "Ti3RhN", "space_group": "Cmcm", "property": "Bader charges", "method": {"name": "r²SCAN, with Bader's analysis of the density", "program": "our DFT code", "known_error": "In our tests on over 100 crystals, our DFT code's and VASP's mean charges of an element differed by 0.01 e in the median, and by about 0.3 e at most, in perchlorates, where our DFT code's match a calculation with all the electrons."}, "notes": ["Sites are numbered by element in the order of the structure's list, and are given only where an element's atoms differ by 0.05 e or more.", "A Bader charge is not an oxidation state: in a salt it's usually smaller, and in an alloy it also counts how the atoms share the space.", "Our own script averages the atoms' charges, and gives any maximum of the density on a bond between two like atoms of a non-metal or metalloid to those atoms.", "Electrons between the atoms, as in an electride, count as an atom's unless the density has a maximum there."], "values": {"mean_charges_e": {"Ti": 1.34, "Rh": -2.11, "N": -1.9}, "charges_of_unlike_sites_e": {"Ti1": 1.16, "Ti2": 1.42}, "mean_basin_volumes_Å3": {"Ti": 10.4, "Rh": 24.2, "N": 11.4}}, "structure": {"cell": {"a": 2.981, "b": 10.951, "c": 8.192}, "sites": [["Ti", "4c", 0, 0.0487, 0.25], ["Ti", "8f", 0, 0.3745, 0.0544], ["Rh", "4c", 0, 0.7446, 0.25], ["N", "4a", 0, 0, 0]], "relaxed_in": "r²SCAN", "starting_structure": "a calculated one from the Alexandria database"}, "ground_state": {"method": "r²SCAN", "program": "our DFT code", "energy_above_hull_meV_per_atom": 0, "magnetic_order": "none"}, "run_times": {"this_property": ["Our DFT code, r²SCAN single point with Bader charges (10 atoms, 648 k-points): 33 s on 4 vCPUs (AMD EPYC)."]}}